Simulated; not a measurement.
{"material": "amorphous Sb₅₁Si₁₃Te₃₆", "nominal_atomic_percent": {"Sb": 51.0, "Si": 13.0, "Te": 36.0}, "how_its_cells_were_made": "A learned potential (a NEP) cooled 6 melts of about 100 atoms (starting temperature 1200 K) at 0.7 K/ps, under 0.3 GPa, and another, PET-MAD, annealed them. VASP, in r²SCAN+rVV10 without spin, then relaxed each glass's atoms and volume at 0 K. The melts were cooled under a load, which was chosen to bring six trial glasses near their measured densities. So fast a quench leaves more disorder than a real glass has, and the composition may really crystallise or unmix.", "cell": "Number 6 of 6. One cell's values scatter about the glass's.", "atoms_in_the_cell": {"Sb": 52, "Si": 13, "Te": 37}, "structure": {"method": "A learned potential's quench, last relaxed in r²SCAN+rVV10 by our DFT code.", "cubic_cell_side_angstrom": 15.125, "positions_angstrom": {"Sb": [[6.72, 14.46, 3.61], [9.88, 5.21, 5.07], [11.22, 6.52, 1.91], [4.08, 11.78, 5.83], [7.05, 1.34, 7.96], [1.05, 7.59, 9.08], [15.03, 1.43, 12.88], [7.41, 12.17, 7.37], [6.49, 10.45, 2.77], [12.14, 12.68, 0.84], [7.83, 0.45, 14.97], [8.82, 12.94, 5.02], [13.57, 12.08, 3.27], [4.34, 12.52, 1.69], [4.83, 7.82, 10.37], [4.63, 4.06, 1.89], [9.16, 2.42, 2.17], [2.44, 1.1, 10.2], [8.56, 3.86, 12.09], [0.25, 12.38, 10.37], [11.9, 7.27, 4.6], [9.91, 1.3, 11.68], [13.73, 6.06, 0.54], [8.7, 9.44, 10.91], [9.43, 10.25, 8.2], [11.39, 12.22, 9.08], [8.61, 3.65, 8.58], [14.82, 3.85, 9.7], [3.4, 1.73, 0.62], [14.02, 6.01, 7.87], [10.48, 4.37, 14.22], [2.59, 10.5, 8.05], [11.93, 9.9, 0.02], [5.42, 9.4, 13.9], [8.02, 7.28, 7.23], [3.12, 11.85, 10.65], [14.6, 8.86, 0.31], [5.97, 10.32, 11.17], [2.19, 10.76, 0.46], [10.38, 15.08, 6.14], [1.51, 5.6, 11.14], [13.52, 10.23, 9.18], [6.68, 4.75, 6.72], [8.14, 4.74, 0.82], [4.11, 8.9, 2.66], [7.55, 14.91, 12.14], [4.61, 4.58, 8.86], [11.47, 3.88, 3.09], [3.2, 5.88, 0.04], [7.56, 6.93, 10.04], [0.31, 12.91, 14.95], [5.2, 6.88, 4.44]], "Si": [[14.04, 0.51, 4.54], [12.5, 6.38, 11.55], [14.21, 12.46, 12.68], [12.14, 11.15, 5.25], [5.96, 8.55, 6.29], [13.87, 14.38, 6.53], [11.94, 13.01, 6.66], [4.31, 8.57, 7.95], [6.35, 10.66, 5.43], [8.13, 11.85, 14.59], [0.46, 14.73, 9.23], [0.93, 3.53, 3.38], [1.03, 1.84, 1.76]], "Te": [[2.25, 10.61, 4.02], [13.35, 0.65, 8.6], [2.53, 2.85, 7.89], [12.6, 3.87, 11.48], [8.3, 9.4, 14.75], [2.53, 9.62, 12.98], [1.94, 14.63, 13.41], [1.17, 13.84, 6.98], [2.79, 6.71, 6.99], [14.32, 9.32, 3.04], [5.7, 12.74, 14.34], [4.22, 14.24, 9.43], [7.61, 7.46, 3.15], [14.07, 9.97, 6.46], [4.61, 14.53, 5.45], [11.05, 3.67, 7.15], [6.69, 2.98, 14.09], [11.87, 7.24, 9.23], [10.5, 1.25, 14.57], [14.74, 7.42, 12.18], [2.68, 3.51, 13.63], [0.96, 14.88, 3.19], [5.86, 2.41, 10.35], [9.02, 14.76, 8.99], [3.26, 3.6, 4.31], [9.28, 12.84, 1.5], [12.45, 10.62, 12.48], [7.31, 2.01, 4.4], [11.83, 0.11, 3.43], [10.25, 9.57, 4.57], [10.73, 7.19, 13.09], [14.08, 2.06, 0.35], [12.94, 14.64, 12.4], [0.53, 5.91, 2.66], [14.5, 2.91, 5.28], [9.22, 12.65, 12.46], [5.58, 6.53, 13.73]]}}, "density": {"method": "The volume that VASP's r²SCAN+rVV10 gave after the learned potential's quench.", "known_error": "It was about 4% under the measured density in 32 chalcogenide glasses and films.", "g_per_cm3": 5.48}, "thermal_conductivity": {"method": "Calculated by the harmonic theory of Allen and Feldman, in r²SCAN+rVV10 without spin, by our plane-wave PAW DFT code. That relaxed the cell's atoms again at its volume, to 0.003 eV/Å, and found its force constants by perturbation theory, at 300 eV and Γ. They were interpolated to 4×4×4 wavevectors. The long-ranged forces of the Born charges are left out in this cell, where the filled and empty levels at that k-point, which may be a defect's, lie within 0.5 eV, and the levels there are smeared by 0.05 eV. A mode's diffusivity sums its couplings to the others by the heat flux, and we gave that sum's delta function a Gaussian's standard deviation of 0.29 meV, which is four spacings of the lower half of the modes. The modes have Bose–Einstein statistics, and the structure is frozen at every temperature. Anharmonicity, the long free paths of sound waves, any electrons' heat and a film's interfaces are left out.", "known_error": "It usually reads low, and it failed its check on changes. For about 35 chalcogenide glasses and films at room temperature, it gave a median of about 0.75 of the measured value, and 0.6 to 1.15 for eight in ten. Most bulk selenides read about 0.7, as did Ge₂Sb₂Te₅, the best-measured film, while one laboratory's films and two Te-rich glasses mostly read high. It followed the changes among bulk Ge–Ga–Se glasses, but among like tellurides it did worse than assuming none. Other temperatures are unchecked, and many such glasses soften or crystallise below 600 K.", "at_300_k_w_per_m_k": 0.128, "along_x_y_and_z_at_300_k_w_per_m_k": [0.114, 0.134, 0.137], "by_temperature_w_per_m_k": {"100 K": 0.122, "150 K": 0.126, "200 K": 0.127, "250 K": 0.128, "300 K": 0.128, "400 K": 0.129, "500 K": 0.129, "600 K": 0.129}}, "run_times": ["r²SCAN+rVV10 relaxation, perturbation theory and Allen–Feldman sums in our DFT code (102 atoms): 2,838 s on 16 vCPUs (AMD EPYC)."]}